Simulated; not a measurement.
{"formula": "AuScO3", "space_group": "Cmmm", "property": "infrared spectrum", "method": {"name": "r²SCAN, from the harmonic vibrations at Γ and the Born charges", "program": "dft", "known_error": "In our tests of r²SCAN on 200 measured infrared and Raman lines of 41 crystals, half of the frequencies were within 1.6% and nine in ten within 7%, soft ones worst, but no intensity was compared with a measurement."}, "notes": ["By symmetry, the optical modes are 3Ag + 3B1g + B2g + 2B3g, seen in Raman spectra alone; 4B1u + 6B2u + 6B3u, seen in infrared spectra alone; and 2Au, seen in neither.", "Only a few kinds of bond are examined in naming a mode's motion, so it may also stretch others.", "The lines are at their harmonic, transverse frequencies. Stability away from Γ wasn't calculated. Intensities are areas, averaged over directions and for a mole of the formula as it's written. A relative one has the largest as 100, and is null where symmetry forbids the line. Brackets give the direction of the field that is absorbed. Only the main shares of the kinetic energy are given.", "The values leave out spin–orbit coupling."], "caution": "Some of these results are doubtful; see the notes after them.", "values": {"infrared_active_lines": 16, "strongest_line_cm-1": 411, "its_intensity_km_per_mol": 1350, "total_intensity_km_per_mol": 4642, "highest_polar_longitudinal_frequency_cm-1": 725, "lines": [{"frequency_cm-1": 80, "symmetry": "B1u (∥ c)", "relative_intensity": 0, "raman_active": false, "kinetic_energy": "Au 89%"}, {"frequency_cm-1": 83, "symmetry": "B3u (∥ a)", "relative_intensity": 1, "raman_active": false, "kinetic_energy": "Au 79%"}, {"frequency_cm-1": 85, "symmetry": "B2u (∥ b)", "relative_intensity": 0, "raman_active": false, "kinetic_energy": "Au 80%"}, {"frequency_cm-1": 122, "symmetry": "B3u (∥ a)", "relative_intensity": 11, "raman_active": false, "kinetic_energy": "Sc 82%, Au 17%"}, {"frequency_cm-1": 140, "symmetry": "Au", "relative_intensity": null, "raman_active": false, "kinetic_energy": "Sc 67%, O 33%"}, {"frequency_cm-1": 173, "symmetry": "B1u (∥ c)", "relative_intensity": 0, "raman_active": false, "kinetic_energy": "Sc 51%, Au 32%, O 17%"}, {"frequency_cm-1": 175, "symmetry": "B1g", "relative_intensity": null, "raman_active": true, "kinetic_energy": "O 100%"}, {"frequency_cm-1": 176, "symmetry": "B2u (∥ b)", "relative_intensity": 9, "raman_active": false, "kinetic_energy": "Sc 91%", "motion": "stretches Sc–O"}, {"frequency_cm-1": 250, "symmetry": "B3u (∥ a)", "relative_intensity": 9, "raman_active": false, "kinetic_energy": "O 62%, Sc 36%"}, {"frequency_cm-1": 311, "symmetry": "B1g", "relative_intensity": null, "raman_active": true, "kinetic_energy": "O 100%", "motion": "stretches Sc–O"}, {"frequency_cm-1": 312, "symmetry": "Ag", "relative_intensity": null, "raman_active": true, "kinetic_energy": "O 100%"}, {"frequency_cm-1": 319, "symmetry": "B2u (∥ b)", "relative_intensity": 9, "raman_active": false, "kinetic_energy": "O 91%"}, {"frequency_cm-1": 334, "symmetry": "B3u (∥ a)", "relative_intensity": 4, "raman_active": false, "kinetic_energy": "O 56%, Sc 27%, Au 17%", "motion": "stretches Sc–O"}, {"frequency_cm-1": 350, "symmetry": "B2u (∥ b)", "relative_intensity": 11, "raman_active": false, "kinetic_energy": "Sc 80%, Au 17%"}, {"frequency_cm-1": 398, "symmetry": "B2g", "relative_intensity": null, "raman_active": true, "kinetic_energy": "O 100%", "motion": "stretches Sc–O"}, {"frequency_cm-1": 401, "symmetry": "B3g", "relative_intensity": null, "raman_active": true, "kinetic_energy": "O 100%", "motion": "stretches Sc–O"}, {"frequency_cm-1": 405, "symmetry": "Au", "relative_intensity": null, "raman_active": false, "kinetic_energy": "O 67%, Sc 33%", "motion": "stretches Sc–O"}, {"frequency_cm-1": 407, "symmetry": "B3u (∥ a)", "relative_intensity": 5, "raman_active": false, "kinetic_energy": "O 68%, Sc 23%", "motion": "stretches Sc–O"}, {"frequency_cm-1": 411, "symmetry": "B1u (∥ c)", "relative_intensity": 100, "raman_active": false, "kinetic_energy": "O 68%, Sc 31%", "motion": "stretches Sc–O"}, {"frequency_cm-1": 466, "symmetry": "B3g", "relative_intensity": null, "raman_active": true, "kinetic_energy": "O 100%", "motion": "stretches Au–O"}, {"frequency_cm-1": 508, "symmetry": "B1u (∥ c)", "relative_intensity": 28, "raman_active": false, "kinetic_energy": "O 90%", "motion": "stretches Au–O"}, {"frequency_cm-1": 522, "symmetry": "Ag", "relative_intensity": null, "raman_active": true, "kinetic_energy": "O 100%", "motion": "stretches Au–O"}, {"frequency_cm-1": 549, "symmetry": "B2u (∥ b)", "relative_intensity": 3, "raman_active": false, "kinetic_energy": "O 87%", "motion": "stretches Au–O"}, {"frequency_cm-1": 599, "symmetry": "B2u (∥ b)", "relative_intensity": 86, "raman_active": false, "kinetic_energy": "O 88%", "motion": "stretches Au–O and Sc–O"}, {"frequency_cm-1": 599, "symmetry": "B3u (∥ a)", "relative_intensity": 66, "raman_active": false, "kinetic_energy": "O 88%", "motion": "stretches Au–O and Sc–O"}, {"frequency_cm-1": 763, "symmetry": "B1g", "relative_intensity": null, "raman_active": true, "kinetic_energy": "O 100%", "motion": "stretches Au–O and Sc–O"}, {"frequency_cm-1": 777, "symmetry": "Ag", "relative_intensity": null, "raman_active": true, "kinetic_energy": "O 100%", "motion": "stretches Au–O and Sc–O"}]}, "structure": {"cell": {"a": 8.07, "b": 10.085, "c": 3.159}, "sites": [["Au", "2a", 0, 0, 0], ["Au", "2b", 0.5, 0, 0], ["Sc", "4f", 0.25, 0.25, 0.5], ["O", "4j", 0, 0.1312, 0.5], ["O", "8p", 0.1697, 0.3604, 0]], "relaxed_in": "r²SCAN", "starting_structure": "a calculated one from the Alexandria database"}, "ground_state": {"method": "r²SCAN", "program": "dft", "energy_above_hull_meV_per_atom": 49, "magnetic_order": "none"}, "notes_on_the_results": {"notes": ["The second strongest line, at 599 cm⁻¹, is 86% as strong as the strongest, so a small error could make them change places.", "The Born charges, as means over directions and each element's atoms, are 2.46 for Au, 4.28 for Sc and −2.25 for O. A line's dipole needn't follow from the mean Born charges, since their principal values run from 0.29 to 5.11 for Au and from −3.75 to −1.21 for O.", "The remaining notes are on the crystal's structure and ground state.", "In our tests on compounds of Rh, Ir, Pd, Pt or Au with oxygen or a halogen, so narrow a gap in r²SCAN was typically 45 to 65% narrower than HSE06's, which may itself be too wide."]}, "run_times": {"this_property": ["r²SCAN DFPT Γ-point phonons, permittivity and Born charges with their ground state (10 atoms, 160 k-points, further k-points of its own for the field's response): 39 s on 16 vCPUs (Intel Xeon)."]}}